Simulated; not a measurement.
{"formula": "MnNi5", "space_group": "P-62m", "property": "magnetic ground state among collinear orders", "method": {"name": "r²SCAN", "program": "dft", "known_error": "On metals of V to Ni other than oxides and halides in our tests, it told rightly whether a magnet has a net moment or is an antiferromagnet in 82 of 96, made strong magnets' net moments 14% too large on average, and gave moments to 13 of 22 that have no magnetic order. Its competing phases and elements may have used one too. Put on one zero, their energies agreed within 0.13 meV per atom in nine of ten, but about one magnetic run in fifty ended in another state."}, "notes": ["The moments are spins alone, and a site's is that within a sphere whose radius is about 0.4 of its atom's shortest bond.", "A label such as Ni1 counts that element's sites, in the structure's order.", "Moments that are too large can reverse the polarisation's sign, as they do in iron.", "In our tests r²SCAN made most magnetic metals' net moments too large, a few by over half. A weak moment can be several times too large, and even a large one may not be real."], "caution": "Some of these results are doubtful; see the notes after them.", "values": {"magnetic_order": "ferromagnetic", "kind_of_order_is_decided_in_this_method": true, "net_moment_μB_per_formula_unit": 6.98, "magnetisation_T": 1.23, "site_moments_μB": {"Mn": 3.52, "Ni1": 0.65, "Ni2": 0.81}, "spin_polarisation_at_fermi_level_percent": -67, "list_of_orders": [{"order": "parallel spins", "energy_meV_per_magnetic_atom": 0}, {"order": "spins opposed in none of the Mn–Mn pairs at 4.04 Å and 1/3 at 4.34 Å", "energy_meV_per_magnetic_atom": 31}, {"order": "spins opposed in all of the Mn–Mn pairs at 4.04 Å and 2/3 at 4.34 Å", "energy_meV_per_magnetic_atom": 54}, {"order": "spins opposed in none of the Mn–Mn pairs at 4.04 Å and 2/3 at 4.34 Å", "energy_meV_per_magnetic_atom": 59}]}, "structure": {"cell": {"a": 4.34, "c": 4.039}, "sites": [["Mn", "1a", 0, 0, 0], ["Ni", "2c", "1/3", "2/3", 0], ["Ni", "3g", 0.3466, 0, 0.5]], "relaxed_in": "r²SCAN", "starting_structure": "a calculated one from the Alexandria database"}, "ground_state": {"method": "r²SCAN", "program": "dft", "energy_above_hull_meV_per_atom": 61}, "notes_on_the_results": {"notes": ["By their coarse meshes of k-points, the list's energies can be several meV off.", "The polarisation is averaged over about 0.1 eV, and is negative since it favours the minority spin.", "Another structure of this formula, one from Alexandria in space group Cmmm, lies 55 meV per atom below the crystal.", "This is the lowest state found from six collinear starts. The list's distances and energies, per Mn or Ni atom, are from rougher runs with fewer k-points, on the structure relaxed from parallel spins. With the two compared states relaxed and with the full k-points, the best other state of short period lies 52 meV per Mn or Ni atom higher. An order that turns over less often, as with two layers up and two down, lies closer to parallel spins, at +31 meV per Mn or Ni atom in the rougher runs, but isn't counted as the best other state. The list leaves out further states, from +83 up."]}}